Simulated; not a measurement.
{"material": "amorphous La₇₉Mg₂₁ oxide", "family": "amorphous high-κ oxides", "design": {"base": "La", "second": "Mg", "second_percent": 21, "third": null, "third_percent": 0, "fourth": null, "fourth_percent": 0, "nitrogen": 0}, "nominal_atomic_percent": {"La": 32.99, "Mg": 8.77, "O": 58.25}, "method": "One cell of this glass, which learned potentials quenched from the melt and DFT then relaxed. One cell's values scatter about the glass's. Springs kept the hot anions from pairing. So fast a quench leaves more disorder than a real glass has, and the composition may really crystallise or unmix. VASP then calculated the cells in r²SCAN+rVV10 at one k-point, without spin. A cell counts as relaxed if no force is over 0.15 eV/Å. A learned potential proposes how the ions follow a strain or a field, and directions in which it slides are pinned. That can leave one cell's modulus a fifth too high. The moduli are Voigt's averages, an upper bound. Neighbours are counted within 1.32 times the cation's usual distance to its three nearest anions, and their means are over the cations. The mean bond length averages each kind of bond's median. The formation energy is from the elements' crystals and molecules, whose runs had their own cutoff and k-meshes, with no correction. The electrons' responses are plain r²SCAN's. The spectrum is of independent electrons on a finer mesh, with the empty bands raised by HSE06's shift. Tauc's line is fitted where α is 30,000 to 200,000 per cm, and no gap is given where it ends well below the cells' lowest transitions. The index is at 633 nm, from ε∞ in a finite field, with that spectrum's dispersion.", "check_against_measurements": {"summary": "Against measurements on dense films and bulk glasses of oxides and oxynitrides, this method's mean error, and its root-mean-square error in a change, were: density 1% low and 5% (45 cases); Young's modulus 18% low and 21% (29 cases); index 1% high and 3% (34 cases); dielectric constant κ 3% low and 37% (76 cases); Tauc gap 13% low and 23% (31 cases, and 1 with no value). Over amorphous materials of all sorts, they were 1% high and 2% for 50 bond lengths, and 1% high and 13% for 53 coordination numbers. No formation energy or thermal conductivity was compared.", "properties": {"density": {"bar": "met", "least_change_taken_as_resolved": "12%"}, "Young's modulus": {"bar": "missed, with an error in a change of 21% (23% among films), against a bar of 11% and 64% for predicting no change", "least_change_taken_as_resolved": "26%"}, "refractive index": {"bar": "missed, with an error in a change of 4.1% among films, against a bar of 3.5% and 19% for predicting no change", "least_change_taken_as_resolved": "7%"}, "dielectric constant κ": {"bar": "missed, with an error in a change of 37% (45% among films), against a bar of 15% and 90% for predicting no change", "least_change_taken_as_resolved": "57%"}, "Tauc gap": {"bar": "missed, with an error in a change of 23%, against a bar of 9% and 39% for predicting no change", "least_change_taken_as_resolved": "26%"}, "mean bond length": {"bar": "missed, with an error in a change of 2.7% among films, against a bar of 2% and 22% for predicting no change", "least_change_taken_as_resolved": "4%"}, "mean coordination number": {"bar": "missed, with an error in a change of 13% (15% among films), against a bar of 10% and 69% for predicting no change", "least_change_taken_as_resolved": "17%"}}}, "known_limit": "In the comparison with measurements, five of nine films with much La or Zr had a calculated κ of 1.6 to 1.8 times the measured one, though two of LaLuO₃ had a third too little. So a rise in κ that comes from adding either may not be real.", "atoms_in_the_cell": {"La": 34, "Mg": 9, "O": 60}, "density_g_per_cm3": 5.966, "youngs_modulus_gpa": 88.66, "mean_coordination": 6.14, "mean_bond_length_angstrom": 2.401, "formation_energy_ev_per_atom": -3.5, "bulk_modulus_gpa": 84.754, "shear_modulus_gpa": 33.44, "failures": [], "structure_from_the_learned_potential": {"cubic_cell_side_angstrom": 11.789, "positions_angstrom": {"La": [[7.786, 10.925, 5.82], [11.178, 0.597, 11.563], [9.507, 7.22, 3.347], [6.261, 7.173, 1.944], [2.093, 3.068, 9.429], [4.19, 4.275, 0.993], [5.895, 1.464, 3.157], [7.855, 3.282, 0.057], [2.35, 2.457, 5.133], [11.338, 4.481, 0.915], [11.37, 8.882, 0.764], [5.689, 9.524, 9.257], [2.018, 6.469, 10.949], [3.139, 9.706, 0.234], [8.371, 0.177, 9.327], [11.153, 5.517, 8.971], [8.082, 6.498, 7.25], [3.792, 10.213, 3.475], [5.345, 8.179, 5.623], [11.034, 9.14, 5.635], [1.818, 6.575, 3.034], [11.32, 4.775, 5.442], [5.121, 1.164, 10.864], [10.423, 1.67, 3.328], [5.148, 4.801, 4.677], [2.134, 11.435, 9.035], [11.189, 0.789, 6.819], [8.533, 6.603, 11.059], [5.467, 4.05, 8.468], [10.987, 9.187, 9.119], [4.699, 0.515, 6.831], [2.473, 1.386, 1.781], [2.587, 8.196, 7.638], [8.133, 2.852, 6.022]], "Mg": [[0.299, 10.574, 3.093], [8.93, 10.4, 2.644], [8.396, 4.256, 2.957], [6.097, 10.793, 1.228], [9.067, 3.16, 9.123], [1.964, 10.881, 5.856], [2.643, 5.077, 6.615], [5.35, 6.537, 10.43], [8.11, 9.641, 11.587]], "O": [[6.815, 11.068, 11.166], [3.847, 10.128, 7.634], [11.375, 5.684, 3.029], [3.885, 7.949, 10.075], [6.765, 5.905, 9.192], [6.769, 3.552, 3.689], [5.87, 2.532, 0.901], [5.061, 9.163, 1.691], [6.788, 6.888, 4.288], [0.514, 1.248, 9.529], [9.495, 3.818, 4.456], [0.876, 7.392, 8.984], [3.9, 6.543, 6.631], [1.806, 7.965, 0.968], [7.043, 2.621, 9.603], [3.089, 2.265, 11.573], [2.0, 0.799, 6.931], [1.088, 4.47, 7.599], [0.271, 2.129, 1.438], [1.848, 10.857, 1.987], [4.002, 10.962, 10.347], [9.467, 4.524, 10.537], [9.298, 1.692, 7.848], [6.019, 5.579, 0.256], [9.533, 7.343, 8.968], [0.863, 10.226, 10.806], [8.46, 5.794, 1.753], [6.655, 4.673, 6.549], [10.601, 11.283, 2.004], [3.915, 3.56, 6.486], [4.464, 0.061, 1.487], [5.589, 10.348, 4.984], [3.796, 2.898, 3.131], [8.83, 8.784, 1.431], [4.099, 1.784, 8.858], [10.19, 6.93, 5.689], [6.834, 8.215, 10.991], [0.232, 11.177, 4.91], [2.608, 9.052, 5.16], [9.812, 10.504, 7.407], [11.004, 6.9, 11.536], [9.735, 10.336, 10.741], [0.702, 4.492, 10.58], [0.049, 2.419, 5.121], [6.421, 1.281, 5.538], [6.54, 11.413, 8.026], [9.316, 0.835, 5.171], [0.88, 9.962, 7.471], [9.541, 4.463, 7.551], [9.078, 9.508, 4.415], [11.572, 8.639, 3.181], [4.333, 6.054, 2.768], [1.903, 5.136, 1.231], [7.354, 11.514, 2.511], [1.884, 4.991, 4.832], [6.779, 8.537, 7.258], [3.295, 0.336, 4.571], [9.363, 3.039, 1.762], [3.846, 4.962, 10.168], [9.378, 1.708, 10.773]]}}, "structure_relaxed_by_dft": {"cubic_cell_side_angstrom": 11.799, "positions_angstrom": {"La": [[7.782, 10.944, 5.828], [11.18, 0.602, 11.587], [9.49, 7.222, 3.364], [6.274, 7.171, 1.928], [2.081, 3.038, 9.431], [4.177, 4.279, 1.008], [5.891, 1.47, 3.17], [7.857, 3.27, 0.064], [2.343, 2.47, 5.155], [11.349, 4.478, 0.912], [11.4, 8.887, 0.775], [5.683, 9.514, 9.258], [2.014, 6.484, 10.932], [3.169, 9.705, 0.246], [8.393, 0.169, 9.333], [11.167, 5.507, 8.97], [8.098, 6.485, 7.253], [3.79, 10.225, 3.5], [5.415, 8.151, 5.587], [11.036, 9.171, 5.628], [1.81, 6.588, 3.026], [11.338, 4.796, 5.43], [5.125, 1.157, 10.86], [10.435, 1.659, 3.327], [5.153, 4.788, 4.677], [2.113, 11.411, 9.052], [11.195, 0.798, 6.836], [8.539, 6.61, 11.057], [5.466, 4.065, 8.473], [10.987, 9.176, 9.12], [4.697, 0.522, 6.858], [2.48, 1.375, 1.79], [2.586, 8.213, 7.576], [8.152, 2.859, 6.023]], "Mg": [[0.304, 10.58, 3.095], [8.936, 10.409, 2.66], [8.412, 4.26, 2.95], [6.114, 10.8, 1.253], [9.057, 3.167, 9.132], [1.955, 10.915, 5.856], [2.662, 5.094, 6.633], [5.34, 6.529, 10.438], [8.121, 9.656, 11.61]], "O": [[6.824, 11.079, 11.19], [3.837, 10.136, 7.633], [11.379, 5.696, 3.013], [3.892, 7.954, 10.121], [6.763, 5.915, 9.203], [6.769, 3.568, 3.66], [5.855, 2.539, 0.888], [5.086, 9.165, 1.72], [6.89, 6.88, 4.268], [0.487, 1.212, 9.536], [9.504, 3.851, 4.459], [0.876, 7.398, 8.927], [3.94, 6.553, 6.64], [1.83, 7.967, 0.96], [7.039, 2.639, 9.61], [3.07, 2.206, 11.567], [1.99, 0.825, 6.952], [1.106, 4.463, 7.612], [0.27, 2.13, 1.467], [1.849, 10.866, 1.986], [3.996, 10.965, 10.349], [9.474, 4.53, 10.55], [9.291, 1.697, 7.854], [5.99, 5.591, 0.267], [9.551, 7.335, 8.958], [0.881, 10.215, 10.819], [8.497, 5.787, 1.717], [6.666, 4.674, 6.549], [10.609, 11.284, 2.015], [3.916, 3.571, 6.489], [4.481, 0.053, 1.516], [5.59, 10.336, 4.996], [3.805, 2.905, 3.16], [8.824, 8.797, 1.448], [4.121, 1.818, 8.856], [10.226, 6.947, 5.715], [6.852, 8.232, 11.01], [0.233, 11.211, 4.898], [2.567, 9.048, 5.147], [9.804, 10.541, 7.432], [11.03, 6.943, 11.502], [9.744, 10.332, 10.749], [0.698, 4.48, 10.581], [0.046, 2.434, 5.13], [6.406, 1.304, 5.553], [6.53, 11.421, 8.065], [9.308, 0.839, 5.163], [0.862, 9.991, 7.467], [9.547, 4.467, 7.557], [9.066, 9.511, 4.428], [11.59, 8.648, 3.194], [4.333, 6.088, 2.793], [1.911, 5.144, 1.215], [7.366, 11.536, 2.537], [1.892, 5.036, 4.848], [6.786, 8.541, 7.245], [3.299, 0.336, 4.597], [9.361, 3.02, 1.765], [3.839, 4.958, 10.183], [9.389, 1.702, 10.787]]}}, "run_times": ["melt and quench on the learned potential PET-MAD-S 1.6 (with VASP's single points, to correct its pressure), 6 runs (98 to 103 atoms): 6,915 to 7,200 s each on 4 vCPUs (AMD EPYC).", "r²SCAN+rVV10 relaxation in VASP, 6 runs (98 to 103 atoms): 370 to 1,354 s each on 16 vCPUs (AMD EPYC, Intel Xeon).", "r²SCAN response to a field in VASP, 4 runs (103 atoms): 2,023 to 2,888 s each on 16 vCPUs (AMD EPYC, Intel Xeon).", "r²SCAN+rVV10 force constants in VASP, 4 runs (103 atoms): 556 to 1,017 s each on 16 vCPUs (AMD EPYC).", "r²SCAN+rVV10 elastic constants in VASP, 6 runs (98 to 103 atoms): 1,628 to 2,306 s each on 16 vCPUs (AMD EPYC, Intel Xeon).", "HSE06 levels in VASP, 4 runs (103 atoms): 310 to 603 s each on 16 vCPUs (AMD EPYC, Intel Xeon).", "r²SCAN optical spectrum in VASP, 4 runs (103 atoms): 1,118 to 1,890 s each on 16 vCPUs (AMD EPYC, Intel Xeon)."]}